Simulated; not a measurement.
{"formula": "NiIr2Zn4", "space_group": "I4/mmm", "property": "orbital make-up of the electronic states", "method": {"name": "r²SCAN, with Löwdin's projections of the states", "program": "our DFT code", "known_error": "In our tests on 61 crystals, our DFT code and VASP agreed within 0.05 eV on a centre and 1 point on a share nine times in ten, but another choice of orbitals often changes a share by 10 to 60% of itself, and typically moves a centre by 0.1 eV, or by 0.3 for an early metal's d and 0.7 for a metal's p."}, "notes": ["Our DFT code projects the states on free atoms' orbitals, made orthogonal by Löwdin's method, and our own script averages over energy, so counts and shares are approximate.", "A shell's centre is the mean energy of the middle 80% of its filled states, over all its element's atoms, and its marks are the means around their 10% and 90% points. Its count includes its share of the bonds, so a formally empty shell has one too.", "In our tests against measurement (in arXiv:1505.05245 and arXiv:2007.11150), r²SCAN put the d states of Zn and Cd 1.6 to 3.2 eV too high.", "Energies are from the Fermi level, and states are counted down to −12 eV, or −17 for Zn 3d. A shell may have gaps between its marks, so its centre is a mean and needn't be a level. Weight in a distant band can pull a mark far out, and the centre too.", "Densities of states are of both spins, and are converged to about 5%, except beside narrow peaks and in dips. Those at the Fermi level are averaged over about 0.1 eV, so beside a steep edge they take in its tail.", "These states are calculated without spin–orbit coupling, which would split Ir 5d."], "caution": "Some of these results are doubtful; see the notes after them.", "values": {"filled_shells": {"Ni 3d": {"electrons_per_atom": 9.1, "centre_eV": -1.44, "lower_mark_eV": -3.1, "upper_mark_eV": -0.8}, "Ir 5d": {"electrons_per_atom": 8.6, "centre_eV": -2.63, "lower_mark_eV": -5.8, "upper_mark_eV": -0.9}, "Zn 3d": {"electrons_per_atom": 10.0, "centre_eV": -7.16, "lower_mark_eV": -7.6, "upper_mark_eV": -6.3}}, "states_at_the_fermi_level_per_eV_per_atom": 0.17, "mean_states_per_eV_per_atom_in_ranges_from_the_fermi_level": {"−1.5 to 0 eV": 1.07, "−0.3 to 0 eV": 0.19, "0 to 0.3 eV": 0.22, "0 to 1.5 eV": 0.3}, "shares_at_the_fermi_level_percent": {"Ir 5d": 39, "Ni 3d": 14, "Zn 3d": 3, "the rest": 44}, "states_at_the_fermi_level_per_eV_per_atom_of_its_element": {"Ni 3d": 0.16, "Ir 5d": 0.23, "Zn 3d": 0.01}}, "structure": {"cell": {"a": 5.802, "c": 5.967}, "sites": [["Ni", "2a", 0, 0, 0], ["Ir", "4c", 0, 0.5, 0], ["Zn", "8f", 0.25, 0.25, 0.25]], "relaxed_in": "r²SCAN", "starting_structure": "a calculated one from the Alexandria database"}, "ground_state": {"method": "r²SCAN", "program": "our DFT code", "energy_above_hull_meV_per_atom": 27, "magnetic_order": "none"}, "notes_on_the_results": {"notes": ["Within 1.5 eV of the Fermi level the density of states, per eV and atom and averaged over about 0.1 eV, is highest (2.03) at −1.25 eV. It stays above half of that from −1.78 to −0.73 eV, which reaches beyond those 1.5 eV. Within 1.5 eV of the Fermi level it is lowest (0.17) at the Fermi level.", "The rest of the states lies in shells that aren't named, such as most elements' outer s, or in no orbital, as between the atoms. At the Fermi level it is so large that the named shells are a poor description. Most metals' empty p shells aren't projected on, so their neighbours' counts and shares take in part of that weight."]}, "run_times": {"this_property": ["Our DFT code, r²SCAN single point with density of states (7 atoms, 9×9×9 k-mesh, 16×16×16 k-mesh for the density of states): 13 s on 16 vCPUs (AMD EPYC)."]}}